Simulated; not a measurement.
{"formula": "Cs2CdFe(CN)6", "space_group": "Fm-3m", "property": "dielectric response", "method": {"name": "r²SCAN perturbation theory, at 0 K", "program": "dft", "known_error": "In our tests against measurements, in r²SCAN, electronic permittivities under 5, in transition metals' compounds, were typically 10% off (4 crystals)."}, "notes": ["The indices and the reflectance, at normal incidence, hold well below the gap and above the vibrations, and the polarisability is by Clausius and Mossotti's relation.", "Tensors have x along a and y in the plane of a and b, and a Born tensor is that of the atom at its site's listed position, with a row for each direction of the field.", "The listed frequencies are harmonic, at Γ and transverse, with each degenerate set given once, and a negative one is imaginary. Stability away from Γ wasn't calculated.", "The remaining notes are on the crystal's structure and ground state.", "The gap in r²SCAN is typically 20 to 30% too narrow, by our tests."], "caution": "Some of these results are doubtful; see the notes after them.", "structure": {"cell": {"a": 10.711}, "sites": [["Cs", "8c", 0.25, 0.25, 0.25], ["Cd", "4a", 0, 0, 0], ["Fe", "4b", 0.5, 0.5, 0.5], ["C", "24e", 0.325, 0, 0], ["N", "24e", 0.216, 0, 0]], "relaxed_in": "r²SCAN", "starting_structure": "a calculated one from the Materials Project"}, "values": {"static_permittivity": null, "electronic_permittivity": 2.81, "ionic_permittivity": null, "refractive_index": 1.68, "principal_refractive_indices": [1.676, 1.676, 1.676], "birefringence": 0.0, "reflectance_below_the_gap": 0.064, "electronic_polarisability_Å3_per_formula_unit": 27.6, "static_permittivity_tensor": null, "electronic_permittivity_tensor": [[2.81, 0, 0], [0, 2.81, 0], [0, 0, 2.81]], "born_charges_e": [{"site": "Cs", "mean": 1.28}, {"site": "Cd", "mean": 3.03}, {"site": "Fe", "mean": -2.49}, {"site": "C", "mean": 0.84, "tensor": [[2.05, 0, 0], [0, 0.24, 0], [0, 0, 0.24]]}, {"site": "N", "mean": -1.36, "tensor": [[-2.54, 0, 0], [0, -0.77, 0], [0, 0, -0.77]]}], "infrared_active_frequencies_cm-1": [25, 134, 196, 475, 625, 2121], "permittivity_that_each_adds": null, "other_optical_frequencies_cm-1": [-57, 26, 105, 177, 349, 464, 495, 504, 532, 2132, 2195], "highest_polar_longitudinal_frequency_cm-1": 2142}, "ground_state": {"method": "r²SCAN", "program": "dft", "energy_above_hull_meV_per_atom": 12, "magnetic_order": "none"}, "notes_on_the_results": {"notes": ["The static permittivity is too unsure to count as a result. A vibration at Γ is imaginary, at 57i cm⁻¹, so in r²SCAN the crystal would distort, unless zero-point motion or heat holds it. The ions' response holds only at a minimum. Moving the atoms along the vibration at 57i cm⁻¹ would lower the space group to I4/m, R-3 or C2/m, or further, depending on how its components are combined. As calculated, the static permittivity would be 19.0.", "The lowest optical vibration's kinetic energy is 78% N and 22% C, and the highest one's 56% C and 44% N.", "The structure's symmetry forbids piezoelectricity."]}, "run_times": {"this_property": ["r²SCAN DFPT Γ-point phonons, permittivity and Born charges with their ground state (16 atoms, 3×3×3 k-mesh, further k-points of its own for the field's response): 94 s on 4 vCPUs (AMD EPYC 7R32)."]}}